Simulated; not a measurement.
{"formula": "Co3Rh2Ir4", "space_group": "C2/m", "property": "plasma frequency and Fermi velocity", "method": {"name": "r²SCAN", "program": "The DFT code and BoltzTraP2 26.3.1", "known_error": "In our tests on 28 metals, its plasma frequencies missed the measured ones by 13% in the median and were mostly too high, most of all in the magnets Fe and FeSn, at 1.7 and 2.6 times the measured."}, "notes": ["BoltzTraP2 interpolated the bands from 5226 irreducible k-points. The sums over the Fermi surface are at 300 K, without spin–orbit coupling. The plasma frequency is Drude's, unscreened. All electrons are taken to have one mean free path λ, which isn't calculated. Correlations that make electrons heavier are left out.", "These are the figures of the magnetic order that is given, and can change much with that order.", "The remaining notes are on the crystal's structure and ground state.", "r²SCAN puts the magnetic metals Cr, Fe and Co too low in energy beside many of their compounds, so one that has been made can seem unstable, most of all where that element is among its competing phases.", "r²SCAN can give a metal moments that are too large, or that the real one lacks, and can choose the wrong order."], "values": {"plasma_frequency_eV": 5.11, "rms_fermi_velocity_1e5_m_per_s": 3.69, "resistivity_times_mean_free_path_1e-16_ohm_m2": 7.66, "lowest_plasma_frequency_eV": 4.0, "highest_plasma_frequency_eV": 6.46, "resistivity_times_mean_free_path_along_best_axis_1e-16_ohm_m2": 5.13, "resistivity_times_mean_free_path_along_worst_axis_1e-16_ohm_m2": 11.4, "spin_polarisation_of_current_percent": -9}, "structure": {"cell": {"a": 8.794, "b": 2.678, "c": 10.903, "beta": 112.82}, "sites": [["Co", "2a", 0, 0, 0], ["Co", "4i", 0.1198, 0, 0.4484], ["Rh", "4i", 0.4374, 0, 0.7741], ["Ir", "4i", 0.2222, 0, 0.8894], ["Ir", "4i", 0.3445, 0, 0.3427]], "relaxed_in": "r²SCAN", "starting_structure": "a calculated one from the Alexandria database"}, "ground_state": {"method": "r²SCAN", "program": "dft", "energy_above_hull_meV_per_atom": 42, "magnetic_order": "ferromagnetic"}, "notes_on_the_results": {"notes": ["The plasma frequency is 6.46 eV along b, 4.54 at 4° from the normal to the ab plane and 4.00 at 4° from a, with a root mean square of 5.11.", "The resistivity times λ is 5.13 × 10⁻¹⁶ Ω m² along b, 9.17 at 5° from the normal to the ab plane and 11.4 at 5° from a, with a harmonic mean of 7.66.", "The mean plasma frequency is 3.44 eV for the majority spin and 3.77 eV for the minority spin, which add in squares. In these sums the two spins have 0.38 and 0.59 states per eV and atom, with root-mean-square velocities of 3.97 and 3.49 × 10⁵ m/s. With one relaxation time, the current's spin polarisation is 9%, in favour of the minority spin."]}, "run_times": {"this_property": ["r²SCAN single point with band energies, 22 runs (9 atoms, 960 k-points, spin-polarised): from 28 s (bands at 375 k-points) to 53 s (bands at 435 k-points) on 16 vCPUs (AMD EPYC), summing to 15 min.", "BoltzTraP2, band interpolation and Boltzmann transport, 3 runs (9 atoms): from 7 s (23 bands, 198 irreducible k-points) to 16 s (24 bands, 1,499 irreducible k-points) on 4 vCPUs (Intel Xeon), summing to 32 s.", "BoltzTraP2, band interpolation and Boltzmann transport (9 atoms, 24 bands, 5,226 irreducible k-points): 92 s on 32 vCPUs (AMD EPYC).", "Together these used 4.8 vCPU-hours."]}}